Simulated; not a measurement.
{"formula": "Tm6Zn23", "space_group": "Fm-3m", "property": "orbital make-up of the electronic states", "method": {"name": "r²SCAN, with Löwdin's projections of the states", "program": "our DFT code", "known_error": "In our tests on 61 crystals, our DFT code and VASP agreed within 0.05 eV on a centre and 1 point on a share nine times in ten, but another choice of orbitals often changes a share by 10 to 60% of itself, and typically moves a centre by 0.1 eV, or by 0.3 for an early metal's d and 0.7 for a metal's p."}, "notes": ["Our DFT code projects the states on free atoms' orbitals, made orthogonal by Löwdin's method, and our own script averages over energy, so counts and shares are approximate.", "A shell's centre is the mean energy of the middle 80% of its filled states, over all its element's atoms, and its marks are the means around their 10% and 90% points. Its count includes its share of the bonds, so a formally empty shell has one too.", "In our tests against measurement (in arXiv:1505.05245 and arXiv:2007.11150), r²SCAN put the d states of Zn and Cd 1.6 to 3.2 eV too high.", "Energies are from the Fermi level, and states are counted down to −17 eV. A shell may have gaps between its marks, so its centre is a mean and needn't be a level. Weight in a distant band can pull a mark far out, and the centre too.", "Densities of states are of both spins, and are converged to about 5%, except beside narrow peaks and in dips. Those at the Fermi level are averaged over about 0.1 eV, so beside a steep edge they take in its tail.", "The d shell of Tm is wide enough to take in part of the neighbours' states, so its weight in the filled states and at the Fermi level can be too high.", "The remaining notes are on the crystal's structure and ground state.", "Tm is calculated as trivalent, with its 4f electrons held in the core, so their moment and levels are left out. Its PAW file is pslibrary's, regenerated with an added f projector that was set by agreement with VASP."], "caution": "Some of these results are doubtful; see the notes after them.", "structure": {"cell": {"a": 12.437}, "sites": [["Tm", "24e", 0.2946, 0, 0], ["Zn", "4a", 0, 0, 0], ["Zn", "24d", 0, 0.25, 0.25], ["Zn", "32f", 0.1229, 0.1229, 0.1229], ["Zn", "32f", 0.3288, 0.3288, 0.3288]], "relaxed_in": "r²SCAN", "starting_structure": "a calculated one from the Materials Project"}, "values": {"filled_shells": {"Tm 5d": {"electrons_per_atom": 2.8, "centre_eV": -2.13, "lower_mark_eV": -6.5, "upper_mark_eV": -0.4}, "Zn 3d": {"electrons_per_atom": 10.0, "centre_eV": -7.72, "lower_mark_eV": -8.4, "upper_mark_eV": -7.2}}, "states_at_the_fermi_level_per_eV_per_atom": 0.29, "mean_states_per_eV_per_atom_in_ranges_from_the_fermi_level": {"−1.5 to 0 eV": 0.39, "−0.3 to 0 eV": 0.38, "0 to 0.3 eV": 0.26, "0 to 1.5 eV": 0.36}, "shares_at_the_fermi_level_percent": {"Tm 5d": 50, "Zn 3d": 2, "the rest": 48}, "states_at_the_fermi_level_per_eV_per_atom_of_its_element": {"Tm 5d": 0.69, "Zn 3d": 0.008}}, "ground_state": {"method": "r²SCAN", "program": "our DFT code", "energy_above_hull_meV_per_atom": 13, "magnetic_order_without_4f_moments": "none"}, "notes_on_the_results": {"notes": ["Within 1.5 eV of the Fermi level the density of states, per eV and atom and averaged over about 0.1 eV, is highest (0.59) at +0.85 eV. Within 1.5 eV of the Fermi level it is lowest (0.26) at +0.15 eV.", "The rest of the states lies in shells that aren't named, such as most elements' outer s, or in no orbital, as between the atoms. At the Fermi level it is so large that the named shells are a poor description. Most metals' empty p shells aren't projected on, so their neighbours' counts and shares take in part of that weight."]}, "run_times": {"this_property": ["Our DFT code, r²SCAN single point with density of states (29 atoms, 5×5×5 k-mesh, 9×9×9 k-mesh for the density of states): 47 s on 16 vCPUs (AMD EPYC)."]}}